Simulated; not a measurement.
{"subject": "Diffusion of La along the Σ5 (310)[001] symmetric tilt boundary of Cu (fcc)", "series": ["Solutes and the host's own atoms diffusing along the Σ5 (310)[001] symmetric tilt boundary of Cu (fcc), in which the moving element changes", "Diffusion of La along grain boundaries of Cu (fcc), in which the boundary changes", "Diffusion of La along the Σ5 (310)[001] symmetric tilt boundary of metals, in which the host changes"], "method": "Plane-wave PAW r²SCAN, at a cutoff of 450 eV, with no spin–orbit coupling, zero-point energy, tunnelling or entropy. The periodic cell has 160 sites and one defect, 9.1 Å from its images. Its size is fixed, as are the atoms at its second boundary, 11.6 Å away. The perfect crystal's cell has 108 sites, and meshes that are about as dense. A learned potential proposed the defect's forms and the hops between them, some of several atoms at once, within about 4.5 Å of the boundary. An optimiser of ours then relaxed on r²SCAN's forces the forms that might be lowest, and the forms and saddles of the lowest routes, aiming at 0.03 eV/Å, on 4 k-points and with a Gaussian smearing of 0.25 eV. Those runs had no spin. It passed by those of the host's hops that the potential, corrected by the case's DFT results, put about 0.3 eV or more under their route's top. For some lesser hop it found only a path that stays under the route's top, and no saddle. Hops in which atoms pass from site to site in a ring round the cell were left out. Each relaxed hop was traced from end to end, in steps that move no atom by more than about 1 Å, so a short one may have no points but its ends and its top. No frequencies were calculated. Each energy is a single point on 32 k-points, with a search for lower electronic states, extrapolated from a smearing of 0.15 eV. There the program solves a few k-points and interpolates to the rest, and the search's trials take a coarser mesh. The other methods are such single points on r²SCAN's deciding structures, on 32 k-points, scaled to their own volume of Cu: PBEsol (360 eV, lengths × 0.9964) and RPBE (360 eV, lengths × 1.0269). Lengths, charges and moments are r²SCAN's. A route is a chain of hops that carries La on without end, at least partly along the named direction, and its migration barrier is its highest point over that defect's lowest form. A guest and its vacancy or extra atom travel together, within about half the cell's width, so routes on which they part are left out. Each activation energy counts from the lowest state in its own cell, so where the boundary binds the mover it can have a higher one than the crystal and still carry more. An activation energy adds the cost of forming that defect from the lowest state of La in the same cell, with the host's atoms taken from or given to the perfect crystal.", "known_errors": "In random cases without a gap, a second search, twice as hard and on another potential, changed the easiest direction's value by 0.03 eV on average (2% of the mean value), and by over 0.1 eV in 4 of 32, and the other direction's by 0.02 eV on average (1% of the mean value), and by over 0.1 eV in 3 of 32. In tests, mostly of metals' grain boundaries, a new search in a cell of about twice the area changed the easiest direction's value by 0.15 eV on average (8% of the mean value), and by over 0.1 eV in 7 of 12, and the other direction's by 0.13 eV on average (6% of the mean value), and by over 0.1 eV in 3 of 11. One ordered boundary or interface at 0 K isn't a real one, which is more disordered and has many routes.", "lab_check": "This sort missed its lab check, of activation energies in metals. Differences between guests in one metal were off by 0.41 eV, or 148% of their measured size. Differences between metals' self-diffusion were off by 0.50 eV, or 54% of their measured size. Most guests' measurements are of the triple product, which includes segregation, and were compared with the route's top over the guest in the perfect crystal. The median of three of our higher-energy boundaries stood for a polycrystal. Each was taken in its easiest direction, though a real polycrystal needs the harder ones too.", "clean_boundary": {"method": "r²SCAN", "crystal": "fcc", "sigma": 5, "disorientation_deg": 36.87, "energy_J_m2": 0.972, "excess_volume_A": 0.33, "work_of_separation_J_m2": 2.82, "roomiest_hole_radius_A": 2.03, "roomiest_hole_radius_in_the_bulk_A": 1.79, "repeat_in_coincidence_cells": 1, "found_by": "A search of 1,189 trials on interatomic potentials, ranked by the learned PET-MAD, varied the grains' slide, the boundary's number of atoms and its repeat, at the crystal's composition. r²SCAN relaxed the lowest candidates, and this is the lowest of those that ended soundly, or the simplest that ties with it."}, "doubts": ["Some of these results are doubtful; see the notes after them."], "in_the_perfect_crystal": [{"defect": "La on a site", "searched": {"PET-MAD": {"starts": 5, "forms": 1}, "r²SCAN": {"forms": 1}}, "forms": [{"form": "A", "La": {"neighbours_A": {"Cu": [2.72, 2.72, 2.72, 2.72, 2.72, 2.72, 2.72, 2.72, 2.72, 2.72, 2.72, 2.73]}, "next_atom_beyond_those_A": 3.56, "Voronoi_volume_A3": 14.3, "from_the_nearest_Cu_site_A": 0.0, "Bader_charge_e": 1.11}, "over_the_lowest_form_eV": {"r²SCAN": 0.0}}], "lowest_form_over_the_lowest_state_of_La_here_eV": {"r²SCAN": 0.19, "PBEsol": 0.05, "RPBE": 0.14}}, {"defect": "La in place of Cu, with one Cu vacancy", "searched": {"PET-MAD": {"starts": 20, "forms": 6, "paths": 8}, "r²SCAN": {"forms": 2, "paths": 1}}, "forms": [{"form": "A", "La": {"neighbours_A": {"Cu": [2.58, 2.58, 2.58, 2.58, 2.91, 2.91, 2.91, 2.91]}, "next_atom_beyond_those_A": 3.31, "Voronoi_volume_A3": 17.0, "from_the_nearest_Cu_site_A": 1.26, "Bader_charge_e": 1.3}, "emptiest_Cu_site_before_it_was_emptied": {"neighbours_A": {"Cu": [2.53, 2.53, 2.53, 2.53, 2.53, 2.53, 2.53, 2.53, 2.53, 2.53, 2.53, 2.53]}, "next_atom_beyond_those_A": 3.58, "Voronoi_volume_A3": 11.4}, "nearest_atom_to_that_site_now_A": 1.27, "La_to_that_A": 1.27, "over_the_lowest_form_eV": {"r²SCAN": 0.0}}, {"form": "B", "La": {"neighbours_A": {"Cu": [2.71, 2.71, 2.72, 2.72, 2.72, 2.73, 2.73, 2.74, 2.74, 2.74, 2.75, 2.75]}, "next_atom_beyond_those_A": 3.54, "Voronoi_volume_A3": 14.4, "from_the_nearest_Cu_site_A": 0.04, "Bader_charge_e": 1.12}, "emptiest_Cu_site_before_it_was_emptied": {"neighbours_A": {"Cu": [2.53, 2.53, 2.53, 2.53, 2.53, 2.53, 2.53, 2.53, 2.53, 2.53, 2.53, 2.53]}, "next_atom_beyond_those_A": 3.58, "Voronoi_volume_A3": 11.4}, "nearest_atom_to_that_site_now_A": 2.31, "La_to_that_A": 4.34, "over_the_lowest_form_eV": {"r²SCAN": 1.26}}], "lowest_form_over_the_lowest_state_of_La_here_eV": {"r²SCAN": 0.0, "PBEsol": 0.0, "RPBE": 0.0}, "main_hops": [{"hop": 1, "between_forms": ["A", "B"], "atoms_that_move_A": [["Cu", 2.3], ["La", 1.23]], "La_at_the_top": {"neighbours_A": {"Cu": [2.66, 2.66, 2.68, 2.71, 2.72, 2.74, 2.79, 2.79, 2.8, 2.81, 2.81, 2.86]}, "next_atom_beyond_those_A": 3.36, "Voronoi_volume_A3": 14.7, "Bader_charge_e": 1.16}, "top_over_its_two_ends_eV": {"r²SCAN": [1.33, 0.06]}, "top_over_the_lowest_form_eV": {"r²SCAN": 1.33}}], "lowest_route_in_any_direction": {"hops_in_a_repeat": 4, "repeat_A": 2.53, "highest_hop": 1, "migration_barrier_eV": {"r²SCAN": 1.33, "PBEsol": 1.3, "RPBE": 1.12}}}, {"defect": "La as an interstitial, or on a site beside an interstitial Cu atom", "not_calculated": "The learned potential put this defect's forms, and any routes that it found, over 1 eV above another's."}], "at_the_boundary": [{"defect": "La on a site", "searched": {"PET-MAD": {"starts": 25, "forms": 8}, "r²SCAN": {"forms": 1}}, "forms": [{"form": "A", "La": {"height_A": 0.0, "neighbours_A": {"Cu": [2.8, 2.8, 2.8, 2.8, 2.84, 2.84, 2.95, 2.95, 2.95, 2.96, 2.96, 2.96, 3.03, 3.04]}, "next_atom_beyond_those_A": 3.5, "Voronoi_volume_A3": 16.7, "from_the_nearest_Cu_site_A": 0.13, "Bader_charge_e": 1.36}, "over_the_lowest_form_eV": {"r²SCAN": 0.0}}]}, {"defect": "La in place of Cu, with one Cu vacancy", "searched": {"PET-MAD": {"starts": 202, "forms": 88, "paths": 972}, "r²SCAN": {"forms": 32, "paths": 22, "further_tops_looked_at": 19}}, "forms": [{"form": "A", "La": {"height_A": 0.0, "neighbours_A": {"Cu": [2.84, 2.84, 2.91, 3.01, 3.01, 3.01, 3.01, 3.12, 3.13, 3.23, 3.23, 3.23, 3.24, 3.46, 3.5, 3.5]}, "next_atom_beyond_those_A": 3.6, "Voronoi_volume_A3": 19.4, "from_the_nearest_Cu_site_A": 1.15, "Bader_charge_e": 1.49}, "emptiest_Cu_site_before_it_was_emptied": {"height_A": 1.15, "neighbours_A": {"Cu": [2.29, 2.42, 2.44, 2.44, 2.44, 2.51, 2.52, 2.52, 2.65, 2.65]}, "next_atom_beyond_those_A": 3.43, "Voronoi_volume_A3": 11.9}, "nearest_atom_to_that_site_now_A": 1.15, "La_to_that_A": 1.15, "over_the_lowest_form_eV": {"r²SCAN": 0.0}}, {"form": "B", "La": {"height_A": 0.0, "neighbours_A": {"Cu": [2.87, 2.89, 2.89, 2.92, 2.93, 2.96, 2.96, 2.96, 3.1, 3.1, 3.24, 3.24, 3.56, 3.57, 3.58, 3.58]}, "next_atom_beyond_those_A": 3.62, "Voronoi_volume_A3": 19.7, "from_the_nearest_Cu_site_A": 1.06, "Bader_charge_e": 1.49}, "emptiest_Cu_site_before_it_was_emptied": {"height_A": 1.15, "neighbours_A": {"Cu": [2.29, 2.42, 2.44, 2.44, 2.44, 2.51, 2.52, 2.52, 2.65, 2.65]}, "next_atom_beyond_those_A": 3.43, "Voronoi_volume_A3": 11.9}, "nearest_atom_to_that_site_now_A": 1.76, "La_to_that_A": 1.76, "host_atoms_well_off_their_sites": 1, "over_the_lowest_form_eV": {"r²SCAN": 0.56}}, {"form": "C", "La": {"height_A": 0.89, "neighbours_A": {"Cu": [2.83, 2.89, 2.93, 3.0, 3.03, 3.04, 3.1, 3.1, 3.12, 3.16, 3.16, 3.18, 3.22, 3.4]}, "next_atom_beyond_those_A": 3.58, "Voronoi_volume_A3": 20.2, "from_the_nearest_Cu_site_A": 1.36, "Bader_charge_e": 1.51}, "emptiest_Cu_site_before_it_was_emptied": {"height_A": 1.56, "neighbours_A": {"Cu": [2.43, 2.43, 2.52, 2.52, 2.53, 2.53, 2.53, 2.55, 2.55, 2.56, 2.82, 3.13]}, "next_atom_beyond_those_A": 3.55, "Voronoi_volume_A3": 12.2}, "nearest_atom_to_that_site_now_A": 1.67, "La_to_that_A": 1.83, "host_atoms_well_off_their_sites": 2, "over_the_lowest_form_eV": {"r²SCAN": 1.11}}, {"form": "D", "La": {"height_A": 1.1, "neighbours_A": {"Cu": [2.82, 2.86, 2.88, 2.88, 2.91, 2.97, 2.99, 3.02, 3.03, 3.16, 3.25, 3.3, 3.33, 3.46, 3.5]}, "next_atom_beyond_those_A": 3.71, "Voronoi_volume_A3": 19.4, "from_the_nearest_Cu_site_A": 0.91, "Bader_charge_e": 1.47}, "emptiest_Cu_site_before_it_was_emptied": {"height_A": 2.1, "neighbours_A": {"Cu": [2.41, 2.42, 2.51, 2.51, 2.53, 2.53, 2.55, 2.55, 2.55, 2.55, 2.83, 2.83]}, "next_atom_beyond_those_A": 3.56, "Voronoi_volume_A3": 11.8}, "nearest_atom_to_that_site_now_A": 1.72, "La_to_that_A": 1.99, "host_atoms_well_off_their_sites": 2, "over_the_lowest_form_eV": {"r²SCAN": 1.3}}, {"form": "E", "La": {"height_A": 0.02, "neighbours_A": {"Cu": [2.92, 2.95, 2.97, 3.0, 3.02, 3.02, 3.04, 3.09, 3.11, 3.26, 3.26, 3.41, 3.44, 3.44, 3.48, 3.64]}, "next_atom_beyond_those_A": 3.69, "Voronoi_volume_A3": 21.4, "from_the_nearest_Cu_site_A": 1.3, "Bader_charge_e": 1.54}, "emptiest_Cu_site_before_it_was_emptied": {"height_A": 0.0, "neighbours_A": {"Cu": [2.56, 2.56, 2.65, 2.65, 2.65, 2.65, 2.82, 2.82, 2.83, 2.83, 2.83, 2.83, 2.89, 2.89]}, "next_atom_beyond_those_A": 3.58, "Voronoi_volume_A3": 14.1}, "nearest_atom_to_that_site_now_A": 1.73, "La_to_that_A": 1.73, "host_atoms_well_off_their_sites": 2, "over_the_lowest_form_eV": {"r²SCAN": 1.34}}, {"form": "F", "La": {"height_A": 0.81, "neighbours_A": {"Cu": [2.69, 2.73, 2.74, 2.79, 2.94, 2.95, 2.98, 3.09, 3.1, 3.1, 3.14, 3.2]}, "next_atom_beyond_those_A": 3.39, "Voronoi_volume_A3": 18.2, "from_the_nearest_Cu_site_A": 0.96, "Bader_charge_e": 1.4}, "emptiest_Cu_site_before_it_was_emptied": {"height_A": 0.0, "neighbours_A": {"Cu": [2.41, 2.41, 2.43, 2.43, 2.43, 2.43, 2.51, 2.51, 2.56, 2.56]}, "next_atom_beyond_those_A": 3.46, "Voronoi_volume_A3": 11.4}, "nearest_atom_to_that_site_now_A": 1.51, "La_to_that_A": 1.51, "over_the_lowest_form_eV": {"r²SCAN": 1.44}}, {"form": "G", "La": {"height_A": 0.58, "neighbours_A": {"Cu": [2.68, 2.8, 2.8, 2.81, 2.85, 2.86, 2.99, 3.07, 3.09, 3.11, 3.29, 3.33]}, "next_atom_beyond_those_A": 3.43, "Voronoi_volume_A3": 19.0, "from_the_nearest_Cu_site_A": 1.15, "Bader_charge_e": 1.41}, "emptiest_Cu_site_before_it_was_emptied": {"height_A": 1.15, "neighbours_A": {"Cu": [2.29, 2.42, 2.44, 2.44, 2.44, 2.51, 2.52, 2.52, 2.65, 2.65]}, "next_atom_beyond_those_A": 3.43, "Voronoi_volume_A3": 11.9}, "nearest_atom_to_that_site_now_A": 1.92, "La_to_that_A": 2.0, "host_atoms_well_off_their_sites": 2, "over_the_lowest_form_eV": {"r²SCAN": 1.72}}, {"form": "H", "La": {"height_A": 0.85, "neighbours_A": {"Cu": [2.73, 2.76, 2.93, 2.93, 2.94, 2.94, 2.99, 3.04, 3.05, 3.16, 3.23, 3.24, 3.38]}, "next_atom_beyond_those_A": 3.47, "Voronoi_volume_A3": 19.6, "from_the_nearest_Cu_site_A": 0.71, "Bader_charge_e": 1.45}, "emptiest_Cu_site_before_it_was_emptied": {"height_A": 0.0, "neighbours_A": {"Cu": [2.41, 2.41, 2.43, 2.43, 2.43, 2.43, 2.51, 2.51, 2.56, 2.56]}, "next_atom_beyond_those_A": 3.46, "Voronoi_volume_A3": 11.4}, "nearest_atom_to_that_site_now_A": 2.04, "La_to_that_A": 2.04, "host_atoms_well_off_their_sites": 2, "over_the_lowest_form_eV": {"r²SCAN": 2.05}}], "lowest_form_over_the_lowest_state_of_La_here_eV": {"r²SCAN": 0.0, "PBEsol": 0.0, "RPBE": 0.0}, "main_hops": [{"hop": 1, "between_forms": ["C", "D"], "atoms_that_move_A": [["Cu", 2.27], ["Cu", 1.71], ["Cu", 1.39], ["Cu", 1.32], ["La", 1.03]], "La_at_the_top": {"height_A": 0.81, "neighbours_A": {"Cu": [2.91, 2.94, 2.96, 2.97, 2.99, 3.0, 3.07, 3.09, 3.16, 3.16, 3.19, 3.19, 3.28, 3.42, 3.59]}, "next_atom_beyond_those_A": 3.75, "Voronoi_volume_A3": 20.4, "Bader_charge_e": 1.51}, "top_over_its_two_ends_eV": {"r²SCAN": [0.55, 0.36]}, "top_over_the_lowest_form_eV": {"r²SCAN": 1.66}}, {"hop": 2, "between_forms": ["A", "G"], "atoms_that_move_A": [["Cu", 2.49], ["Cu", 2.47], ["Cu", 2.22], ["La", 1.14]], "La_at_the_top": {"height_A": 0.34, "neighbours_A": {"Cu": [2.56, 2.69, 2.83, 2.87, 2.88, 2.9, 3.06, 3.18, 3.19, 3.19, 3.19, 3.27]}, "next_atom_beyond_those_A": 3.34, "Voronoi_volume_A3": 18.6, "Bader_charge_e": 1.4}, "top_over_its_two_ends_eV": {"r²SCAN": [2.0, 0.28]}, "top_over_the_lowest_form_eV": {"r²SCAN": 2.0}}, {"hop": 3, "between_forms": ["F", "H"], "atoms_that_move_A": [["Cu", 2.7], ["Cu", 1.42]], "Cu_at_the_top": {"height_A": 0.46, "neighbours_A": {"Cu": [2.29, 2.32, 2.44, 2.6, 2.64, 2.7, 2.78, 2.8, 2.86], "La": [2.72]}, "next_atom_beyond_those_A": 3.14, "Voronoi_volume_A3": 14.5, "Bader_charge_e": -0.08}, "top_over_its_two_ends_eV": {"r²SCAN": [0.71, 0.1]}, "top_over_the_lowest_form_eV": {"r²SCAN": 2.15}}, {"hop": 4, "between_forms": ["one that isn't listed", "one that isn't listed"], "atoms_that_move_A": [["Cu", 1.93], ["Cu", 1.66], ["Cu", 1.41], ["Cu", 0.82], ["Cu", 0.8]], "Cu_at_the_top": {"height_A": 1.97, "neighbours_A": {"Cu": [2.31, 2.31, 2.37, 2.4, 2.44, 2.48, 2.52]}, "next_atom_beyond_those_A": 2.88, "Voronoi_volume_A3": 12.6, "Bader_charge_e": 0.0}, "top_over_the_lowest_form_eV": {"r²SCAN": 2.23}}, {"hop": 5, "between_forms": ["B", "E"], "atoms_that_move_A": [["Cu", 3.94], ["Cu", 2.1], ["Cu", 0.94]], "Cu_at_the_top": {"height_A": 1.32, "neighbours_A": {"Cu": [2.31, 2.31, 2.39, 2.46, 2.55, 2.62, 2.85], "La": [2.69]}, "next_atom_beyond_those_A": 2.95, "Voronoi_volume_A3": 14.3, "Bader_charge_e": -0.12}, "top_over_its_two_ends_eV": {"r²SCAN": [1.7, 0.93]}, "top_over_the_lowest_form_eV": {"r²SCAN": 2.27}}], "lowest_route_along_[001]": {"hops_in_a_repeat": 7, "repeat_A": {"[001]": 3.58, "[1-30]": 0.0}, "highest_hop": 3, "migration_barrier_eV": {"r²SCAN": 2.15, "PBEsol": 2.2, "RPBE": 1.86}}, "lowest_route_along_[1-30]": {"hops_in_a_repeat": 16, "repeat_A": {"[001]": 0.0, "[1-30]": 5.65}, "highest_hop": 5}}, {"defect": "La as an interstitial, or on a site beside an interstitial Cu atom", "searched": {"PET-MAD": {"starts": 142, "forms": 70, "paths": 613}, "r²SCAN": {"forms": 17, "paths": 12, "further_tops_looked_at": 27}}, "forms": [{"form": "A", "La": {"height_A": 0.0, "neighbours_A": {"Cu": [2.82, 2.82, 2.82, 2.82, 2.85, 2.86, 2.96, 2.96, 2.99, 3.0, 3.0, 3.0, 3.04, 3.05]}, "next_atom_beyond_those_A": 3.4, "Voronoi_volume_A3": 17.0, "from_the_nearest_Cu_site_A": 0.15, "Bader_charge_e": 1.38}, "Cu_atom_farthest_off_a_site": {"height_A": 0.01, "neighbours_A": {"Cu": [2.31, 2.31, 2.32, 2.38, 2.38, 2.38, 2.38, 2.51, 2.52, 2.78, 2.82]}, "next_atom_beyond_those_A": 3.8, "Voronoi_volume_A3": 10.5, "from_the_nearest_Cu_site_A": 1.9}, "La_to_that_A": 3.9, "host_atoms_well_off_their_sites": 1, "over_the_lowest_form_eV": {"r²SCAN": 0.0}}, {"form": "B", "La": {"height_A": 1.83, "neighbours_A": {"Cu": [2.75, 2.81, 2.82, 2.9, 2.91, 2.91, 3.01, 3.06, 3.09, 3.18, 3.23, 3.25, 3.31, 3.34, 3.36, 3.39]}, "next_atom_beyond_those_A": 3.49, "Voronoi_volume_A3": 18.9, "from_the_nearest_Cu_site_A": 1.14, "Bader_charge_e": 1.46}, "Cu_atom_farthest_off_a_site": {"height_A": 0.02, "neighbours_A": {"Cu": [2.27, 2.29, 2.3, 2.33, 2.35, 2.4, 2.42, 2.48]}, "next_atom_beyond_those_A": 2.75, "Voronoi_volume_A3": 11.0, "from_the_nearest_Cu_site_A": 1.93}, "La_to_that_A": 2.75, "host_atoms_well_off_their_sites": 3, "over_the_lowest_form_eV": {"r²SCAN": 0.87}}, {"form": "C", "La": {"height_A": 1.12, "neighbours_A": {"Cu": [2.74, 2.77, 2.82, 2.83, 2.84, 2.88, 2.89, 2.92, 3.02, 3.03, 3.04, 3.11, 3.11, 3.16, 3.37, 3.43]}, "next_atom_beyond_those_A": 3.48, "Voronoi_volume_A3": 17.0, "from_the_nearest_Cu_site_A": 0.58, "Bader_charge_e": 1.37}, "Cu_atom_farthest_off_a_site": {"height_A": 0.12, "neighbours_A": {"Cu": [2.22, 2.33, 2.33, 2.34, 2.37, 2.42, 2.43, 2.5, 2.55]}, "next_atom_beyond_those_A": 2.91, "Voronoi_volume_A3": 10.9, "from_the_nearest_Cu_site_A": 1.84}, "La_to_that_A": 3.37, "host_atoms_well_off_their_sites": 4, "over_the_lowest_form_eV": {"r²SCAN": 1.28}}, {"form": "D", "La": {"height_A": 2.39, "neighbours_A": {"Cu": [2.63, 2.71, 2.71, 2.78, 2.8, 2.81, 2.82, 2.84, 2.84, 2.87, 2.96, 2.97, 3.17]}, "next_atom_beyond_those_A": 3.37, "Voronoi_volume_A3": 15.6, "from_the_nearest_Cu_site_A": 0.33, "Bader_charge_e": 1.24}, "Cu_atom_farthest_off_a_site": {"height_A": 0.01, "neighbours_A": {"Cu": [2.3, 2.35, 2.36, 2.39, 2.41, 2.42, 2.42, 2.55, 2.57], "La": [2.63]}, "next_atom_beyond_those_A": 3.06, "Voronoi_volume_A3": 11.0, "from_the_nearest_Cu_site_A": 1.99}, "La_to_that_A": 2.63, "host_atoms_well_off_their_sites": 1, "over_the_lowest_form_eV": {"r²SCAN": 1.76}}, {"form": "E", "La": {"height_A": 1.66, "neighbours_A": {"Cu": [2.62, 2.64, 2.78, 2.79, 2.8, 2.8, 2.8, 2.81, 3.0, 3.08, 3.25]}, "next_atom_beyond_those_A": 3.33, "Voronoi_volume_A3": 16.8, "from_the_nearest_Cu_site_A": 1.22, "Bader_charge_e": 1.31}, "Cu_atom_farthest_off_a_site": {"height_A": 0.22, "neighbours_A": {"Cu": [2.33, 2.36, 2.36, 2.37, 2.38, 2.44, 2.52, 2.59, 2.8], "La": [2.8]}, "next_atom_beyond_those_A": 3.16, "Voronoi_volume_A3": 11.8, "from_the_nearest_Cu_site_A": 1.87}, "La_to_that_A": 2.8, "host_atoms_well_off_their_sites": 3, "over_the_lowest_form_eV": {"r²SCAN": 1.93}}], "main_hops": [{"hop": 1, "between_forms": ["B", "D"], "atoms_that_move_A": [["Cu", 1.86], ["Cu", 1.85], ["La", 1.5], ["Cu", 1.36], ["Cu", 0.88]], "La_at_the_top": {"height_A": 2.39, "neighbours_A": {"Cu": [2.63, 2.71, 2.71, 2.78, 2.8, 2.81, 2.82, 2.84, 2.84, 2.87, 2.96, 2.97, 3.17]}, "next_atom_beyond_those_A": 3.37, "Voronoi_volume_A3": 15.6, "Bader_charge_e": 1.24}, "top": "Its higher end, as no barrier was found between the two.", "top_over_its_two_ends_eV": {"r²SCAN": [0.88, 0.0]}, "top_over_the_lowest_form_eV": {"r²SCAN": 1.76}}, {"hop": 2, "between_forms": ["E", "C"], "atoms_that_move_A": [["Cu", 2.2], ["Cu", 2.19], ["Cu", 1.78], ["La", 1.68], ["Cu", 0.97], ["Cu", 0.87], ["Cu", 0.83]], "La_at_the_top": {"height_A": 1.65, "neighbours_A": {"Cu": [2.56, 2.66, 2.7, 2.78, 2.82, 2.91, 2.96, 2.98, 3.01, 3.15, 3.2, 3.22, 3.26]}, "next_atom_beyond_those_A": 3.37, "Voronoi_volume_A3": 17.2, "Bader_charge_e": 1.34}, "top_over_its_two_ends_eV": {"r²SCAN": [0.15, 0.79]}, "top_over_the_lowest_form_eV": {"r²SCAN": 2.07}}], "lowest_route_along_[001]": {"hops_in_a_repeat": 7, "repeat_A": {"[001]": 3.58, "[1-30]": 0.0}, "highest_hop": 1, "migration_barrier_eV": {"r²SCAN": 1.76, "PBEsol": 1.76, "RPBE": 1.55}}, "lowest_route_along_[1-30]": {"hops_in_a_repeat": 12, "repeat_A": {"[001]": 0.0, "[1-30]": 5.65}, "highest_hop": 2, "migration_barrier_eV": {"r²SCAN": 2.07, "PBEsol": 2.19, "RPBE": 1.87}}}], "result": {"in the perfect crystal": {"carried_in_r²SCAN_by": "La in place of Cu, with one Cu vacancy", "activation_energy_eV": {"r²SCAN": 1.33, "PBEsol": 1.3, "RPBE": 1.12}}, "along [001]": {"carried_in_r²SCAN_by": "La in place of Cu, with one Cu vacancy", "activation_energy_eV": {"r²SCAN": 2.15, "PBEsol": 2.2, "RPBE": 1.86}}, "along [1-30]": {"carried_in_r²SCAN_by": "La in place of Cu, with one Cu vacancy"}, "segregation_energy_eV_negative_if_bound": {"r²SCAN": -3.21, "PBEsol": -3.22, "RPBE": -2.77}, "easiest_top_over_the_lowest_state_in_the_perfect_crystal_eV": {"r²SCAN": -1.06, "PBEsol": -1.02, "RPBE": -0.91}, "easiest_direction_less_the_perfect_crystal_eV": {"r²SCAN": 0.82, "PBEsol": 0.9, "RPBE": 0.75}, "with_the_segregation_energy_counted": {"about": "That difference plus the segregation energy is the change in the activation energy of the flux of La, while it's dilute and in equilibrium with the perfect crystal. A strongly bound one soon fills its sites, and then gains less.", "easiest_direction_less_the_perfect_crystal_eV": {"r²SCAN": -2.39, "PBEsol": -2.32, "RPBE": -2.02}, "agreement": "The methods agree on the sign. In r²SCAN, PBEsol and RPBE that flux has a lower activation energy along the boundary. They span 0.37 eV, or 15% of the largest."}, "log10_rates": {"about": "The common logarithm of (kT/h) exp(−E/kT), per second, with that activation energy as E. The prefactor is assumed, and entropies and correlation are left out, so it may be off by a few powers of ten.", "at_100_C": {"easiest direction": {"r²SCAN": -16.1, "PBEsol": -16.8, "RPBE": -12.2, "spread": 4.6}, "perfect crystal": {"r²SCAN": -5.1, "PBEsol": -4.7, "RPBE": -2.2, "spread": 2.9}}, "at_400_C": {"easiest direction": {"r²SCAN": -2.9, "PBEsol": -3.3, "RPBE": -0.8, "spread": 2.5}, "perfect crystal": {"r²SCAN": 3.2, "PBEsol": 3.4, "RPBE": 4.8, "spread": 1.6}}}}, "structures": {"of": "La in place of Cu, with one Cu vacancy, at the boundary, relaxed in r²SCAN", "cell_A": [[7.1513, 5.6536, 0.0], [-7.1513, 5.6536, 0.0], [0.0, 0.0, 23.2678]], "boundary_at_z_A": 11.63, "symbols": "Cu Cu Cu Cu Cu Cu Cu Cu Cu Cu Cu Cu Cu Cu Cu Cu Cu Cu Cu Cu Cu Cu Cu Cu Cu Cu Cu Cu Cu Cu Cu Cu Cu Cu Cu Cu Cu Cu Cu Cu Cu Cu Cu Cu Cu Cu Cu Cu Cu Cu Cu Cu Cu Cu Cu Cu Cu Cu Cu Cu Cu Cu Cu Cu Cu Cu Cu Cu Cu Cu Cu Cu Cu Cu Cu Cu Cu Cu Cu Cu Cu Cu Cu Cu Cu Cu Cu Cu Cu Cu Cu Cu Cu Cu Cu Cu Cu Cu Cu Cu Cu Cu Cu Cu Cu Cu Cu Cu Cu Cu Cu Cu Cu Cu Cu Cu Cu Cu Cu Cu Cu Cu Cu Cu Cu Cu Cu Cu Cu Cu Cu Cu Cu Cu Cu Cu Cu Cu Cu Cu Cu Cu Cu Cu Cu Cu Cu Cu Cu Cu Cu Cu Cu Cu Cu Cu Cu Cu La", "lowest_form_A": [[-0.89, 10.37, 0.0], [-2.68, 6.55, 0.0], [-2.68, 8.78, 1.15], [-0.89, 7.06, 1.56], [-0.89, 7.06, 21.7], [-2.68, 8.78, 22.12], [2.68, 4.71, 0.0], [0.89, 0.9, 0.0], [0.89, 3.13, 1.15], [2.68, 1.4, 1.56], [2.68, 1.4, 21.7], [0.89, 3.13, 22.12], [2.68, 10.37, 0.0], [0.89, 6.55, 0.0], [0.89, 8.78, 1.15], [2.68, 7.06, 1.56], [2.68, 7.06, 21.7], [0.89, 8.78, 22.12], [6.26, 10.37, 0.0], [4.47, 6.55, 0.0], [4.47, 8.78, 1.15], [6.26, 7.06, 1.56], [6.26, 7.06, 21.7], [4.47, 8.78, 22.12], [-2.68, 11.01, 2.1], [-0.89, 9.35, 2.7], [-2.68, 7.61, 3.29], [-0.89, 5.92, 3.83], [-2.68, 9.9, 4.38], [-0.89, 8.2, 4.96], [-2.67, 6.48, 5.54], [-0.89, 10.47, 6.07], [-2.66, 8.76, 6.65], [-0.89, 7.04, 7.22], [-2.7, 11.06, 7.73], [-0.89, 9.34, 8.33], [-2.57, 7.62, 8.93], [-0.89, 5.89, 9.52], [-2.59, 10.04, 9.98], [-2.98, 6.27, 11.63], [-0.89, 11.1, 11.64], [-2.59, 10.04, 13.28], [-0.89, 5.88, 13.74], [-2.57, 7.61, 14.33], [-0.89, 9.34, 14.94], [-2.7, 11.06, 15.53], [-0.89, 7.04, 16.04], [-2.67, 8.76, 16.62], [-0.89, 10.47, 17.2], [-2.67, 6.48, 17.73], [-0.89, 8.19, 18.3], [-2.68, 9.9, 18.88], [-0.89, 5.92, 19.43], [-2.68, 7.61, 19.98], [-0.89, 9.35, 20.56], [-2.68, 11.01, 21.17], [0.89, 5.36, 2.1], [2.68, 3.7, 2.7], [0.9, 1.96, 3.28], [2.69, 0.28, 3.82], [0.9, 4.23, 4.39], [2.7, 2.54, 4.97], [0.91, 0.86, 5.51], [2.68, 4.81, 6.08], [0.92, 3.1, 6.67], [2.72, 1.41, 7.24], [0.89, 5.34, 7.82], [2.73, 3.7, 8.34], [0.95, 1.96, 8.94], [2.73, 0.29, 9.53], [0.94, 4.18, 10.12], [2.85, 2.52, 10.46], [1.13, 1.13, 11.62], [2.9, 4.62, 11.63], [2.85, 2.52, 12.8], [0.94, 4.17, 13.14], [2.73, 0.29, 13.74], [0.95, 1.96, 14.33], [2.73, 3.7, 14.92], [0.89, 5.34, 15.44], [2.72, 1.41, 16.03], [0.92, 3.1, 16.6], [2.68, 4.81, 17.18], [0.91, 0.86, 17.76], [2.7, 2.54, 18.3], [0.9, 4.24, 18.88], [2.69, 0.28, 19.45], [0.9, 1.96, 19.98], [2.68, 3.7, 20.56], [0.89, 5.36, 21.17], [0.9, 11.01, 2.1], [2.68, 9.35, 2.7], [0.89, 7.61, 3.29], [2.67, 5.93, 3.82], [0.9, 9.9, 4.38], [2.67, 8.2, 4.97], [0.89, 6.48, 5.54], [2.69, 10.46, 6.08], [0.88, 8.76, 6.65], [2.65, 7.06, 7.24], [0.92, 11.06, 7.73], [2.64, 9.35, 8.34], [0.79, 7.62, 8.93], [2.64, 5.94, 9.53], [0.81, 10.04, 9.98], [2.52, 8.18, 10.46], [1.2, 6.27, 11.64], [2.48, 10.28, 11.63], [2.52, 8.18, 12.8], [0.82, 10.04, 13.29], [2.64, 5.94, 13.74], [0.79, 7.61, 14.33], [2.65, 9.35, 14.92], [0.92, 11.06, 15.53], [2.65, 7.06, 16.02], [0.88, 8.76, 16.62], [2.69, 10.46, 17.18], [0.89, 6.48, 17.73], [2.67, 8.19, 18.3], [0.9, 9.9, 18.88], [2.67, 5.93, 19.45], [0.89, 7.61, 19.98], [2.68, 9.35, 20.56], [0.9, 11.01, 21.17], [4.47, 11.01, 2.1], [6.26, 9.35, 2.7], [4.46, 7.61, 3.28], [6.26, 5.94, 3.82], [4.47, 9.89, 4.39], [6.26, 8.2, 4.95], [4.46, 6.51, 5.51], [6.26, 10.43, 6.1], [4.45, 8.76, 6.66], [6.26, 7.1, 7.17], [4.48, 11.0, 7.82], [6.26, 9.3, 8.36], [4.42, 7.62, 8.93], [6.26, 5.99, 9.33], [4.43, 9.83, 10.12], [6.26, 8.1, 10.49], [4.24, 6.78, 11.63], [6.26, 10.39, 11.63], [6.26, 8.1, 12.78], [4.43, 9.83, 13.14], [6.26, 5.99, 13.94], [4.42, 7.62, 14.33], [6.26, 9.3, 14.9], [4.48, 11.0, 15.44], [6.26, 7.1, 16.1], [4.45, 8.76, 16.6], [6.26, 10.43, 17.16], [4.46, 6.51, 17.76], [6.26, 8.2, 18.32], [4.47, 9.89, 18.88], [6.26, 5.94, 19.45], [4.46, 7.61, 19.99], [6.26, 9.35, 20.57], [4.47, 11.01, 21.17], [-0.88, 8.19, 11.63]], "top_of_the_easiest_route_A": [[-0.89, 10.37, 0.0], [-2.68, 6.55, 0.0], [-2.68, 8.78, 1.15], [-0.89, 7.06, 1.56], [-0.89, 7.06, 21.7], [-2.68, 8.78, 22.12], [2.68, 4.71, 0.0], [0.89, 0.9, 0.0], [0.89, 3.13, 1.15], [2.68, 1.4, 1.56], [2.68, 1.4, 21.7], [0.89, 3.13, 22.12], [2.68, 10.37, 0.0], [0.89, 6.55, 0.0], [0.89, 8.78, 1.15], [2.68, 7.06, 1.56], [2.68, 7.06, 21.7], [0.89, 8.78, 22.12], [6.26, 10.37, 0.0], [4.47, 6.55, 0.0], [4.47, 8.78, 1.15], [6.26, 7.06, 1.56], [6.26, 7.06, 21.7], [4.47, 8.78, 22.12], [-2.69, 11.01, 2.09], [-0.91, 9.35, 2.69], [-2.7, 7.6, 3.26], [-0.9, 5.93, 3.8], [-2.71, 9.87, 4.38], [-0.94, 8.19, 4.94], [-2.71, 6.49, 5.47], [-0.97, 10.43, 6.09], [-2.73, 8.74, 6.69], [-0.96, 7.06, 7.18], [-2.74, 11.04, 7.85], [-1.0, 9.32, 8.4], [-2.76, 7.46, 9.02], [-0.82, 5.88, 9.39], [-0.71, 7.92, 10.51], [-2.71, 6.65, 11.64], [-2.06, 12.08, 12.1], [-0.89, 8.15, 12.79], [-2.54, 9.89, 13.49], [-0.8, 5.91, 13.75], [-2.63, 7.54, 14.37], [-0.78, 9.29, 15.01], [-2.62, 11.08, 15.56], [-0.85, 7.02, 16.06], [-2.63, 8.76, 16.62], [-0.85, 10.46, 17.21], [-2.65, 6.5, 17.76], [-0.86, 8.19, 18.31], [-2.65, 9.89, 18.89], [-0.87, 5.93, 19.46], [-2.66, 7.61, 19.99], [-0.88, 9.35, 20.57], [-2.67, 11.01, 21.18], [0.89, 5.36, 2.08], [2.67, 3.69, 2.69], [0.88, 1.95, 3.28], [2.65, 0.27, 3.81], [0.88, 4.24, 4.36], [2.66, 2.53, 4.94], [0.84, 0.82, 5.53], [2.68, 4.78, 6.08], [0.86, 3.1, 6.56], [2.67, 1.37, 7.17], [0.88, 5.33, 7.72], [2.63, 3.63, 8.35], [0.86, 1.95, 8.69], [2.51, 0.2, 9.41], [2.2, 2.18, 10.61], [0.62, 0.67, 11.8], [1.0, 4.31, 10.16], [2.76, 2.54, 12.84], [1.08, 4.31, 13.06], [2.62, 0.28, 13.75], [0.97, 2.01, 14.44], [2.73, 3.71, 14.97], [0.98, 5.35, 15.45], [2.73, 1.41, 16.07], [0.95, 3.13, 16.67], [2.73, 4.81, 17.21], [0.94, 0.85, 17.77], [2.72, 2.54, 18.33], [0.92, 4.24, 18.91], [2.71, 0.28, 19.46], [0.91, 1.96, 20.0], [2.7, 3.7, 20.58], [0.91, 5.36, 21.18], [0.88, 11.01, 2.08], [2.67, 9.35, 2.69], [0.88, 7.6, 3.28], [2.66, 5.92, 3.81], [0.86, 9.89, 4.36], [2.67, 8.19, 4.93], [0.88, 6.49, 5.51], [2.64, 10.44, 6.05], [0.85, 8.76, 6.56], [2.68, 7.08, 7.17], [0.79, 10.95, 7.77], [2.64, 9.32, 8.29], [0.82, 7.68, 8.72], [2.49, 6.05, 9.4], [0.68, 9.93, 10.21], [2.36, 8.19, 10.46], [0.99, 6.47, 11.76], [2.69, 10.42, 11.6], [2.59, 8.17, 12.82], [0.83, 9.86, 13.13], [2.83, 5.92, 13.66], [0.92, 7.57, 14.37], [2.69, 9.34, 14.95], [0.97, 11.01, 15.54], [2.73, 7.06, 16.02], [0.95, 8.74, 16.66], [2.72, 10.45, 17.22], [0.94, 6.48, 17.74], [2.71, 8.18, 18.32], [0.92, 9.89, 18.9], [2.7, 5.93, 19.46], [0.91, 7.6, 19.98], [2.69, 9.35, 20.58], [0.9, 11.01, 21.18], [4.46, 11.01, 2.09], [6.25, 9.35, 2.7], [4.46, 7.6, 3.26], [6.23, 5.92, 3.82], [4.45, 9.89, 4.37], [6.22, 8.18, 4.94], [4.44, 6.47, 5.5], [6.24, 10.44, 6.04], [4.44, 8.74, 6.64], [6.16, 7.04, 7.21], [4.44, 11.01, 7.66], [6.24, 9.31, 8.31], [4.43, 7.64, 9.06], [6.27, 5.99, 9.53], [4.44, 10.14, 9.86], [6.56, 8.15, 10.49], [4.46, 8.54, 11.49], [6.22, 10.44, 11.59], [6.47, 8.29, 12.86], [4.48, 10.02, 13.33], [6.42, 5.92, 13.93], [4.54, 7.65, 14.32], [6.32, 9.38, 14.99], [4.49, 11.03, 15.53], [6.31, 7.1, 16.1], [4.5, 8.76, 16.62], [6.29, 10.46, 17.21], [4.5, 6.51, 17.77], [6.28, 8.2, 18.34], [4.49, 9.89, 18.9], [6.28, 5.93, 19.46], [4.49, 7.61, 20.0], [6.27, 9.36, 20.58], [4.48, 11.01, 21.18], [-2.92, 9.86, 10.78]]}, "notes_on_the_results": {"doubts": ["For La in place of Cu, with one Cu vacancy, at the boundary: in this narrow cell it can travel through its periodic image, by a closed row of displaced atoms or by leaving a part of itself behind, which is no lone defect's route. Such forms, and the hops whose proposed paths do so, were set aside. ", "For La in place of Cu, with one Cu vacancy, at the boundary: its highest hop along [1-30] moves 3 atoms at once, by 7.0 Å in all, in a cell only 9.1 Å wide, so its barrier may depend on that width.", "For La as an interstitial, or on a site beside an interstitial Cu atom, at the boundary: in this narrow cell it can travel through its periodic image, by a closed row of displaced atoms or by leaving a part of itself behind, which is no lone defect's route. Such forms, and the hops whose proposed paths do so, were set aside. ", "For La as an interstitial, or on a site beside an interstitial Cu atom, at the boundary: at its highest point along [1-30] the two sides have sheared by 0.5 Å, which one defect couldn't do to a wide boundary, so that barrier may depend on the cell's width.", "For La as an interstitial, or on a site beside an interstitial Cu atom, at the boundary: its highest hop along [001] moves 5 atoms at once, by 7.5 Å in all, in a cell only 9.1 Å wide, so its barrier may depend on that width.", "For La as an interstitial, or on a site beside an interstitial Cu atom, at the boundary: its highest hop along [1-30] moves 7 atoms at once, by 10.5 Å in all, in a cell only 9.1 Å wide, so its barrier may depend on that width."]}, "run_times": ["search for forms and paths on the learned potential PET-MAD, 39 runs (107 to 161 atoms): 3 to 5,270 s each on 8 vCPUs (AMD EPYC, AMD EPYC 9755, Intel Xeon).", "search for forms and paths on the learned potential PET-MAD, 4 runs (159 to 161 atoms): 1,999 to 3,899 s each on 16 vCPUs (AMD EPYC 9755, Intel Xeon).", "force constants on the learned potential PET-MAD, from which DFT's optimiser starts, 35 runs (159 to 161 atoms): 47 to 511 s each on 8 vCPUs (AMD EPYC, AMD EPYC 9755, Intel Xeon).", "r²SCAN relaxations of forms, paths and saddles in the DFT code, 44 runs (159 to 161 atoms): 10 to 222 s each on one H100.", "r²SCAN single point, with a search for lower electronic states, in the DFT code, 25 runs (107 to 161 atoms): 35 to 76 s each on one H100.", "PBEsol stresses of the perfect crystal, for its lattice, in the DFT code (1 atoms): 4 s on 16 vCPUs (AMD EPYC).", "PBEsol single point, with a search for lower electronic states, in the DFT code, 8 runs (159 to 161 atoms): 28 to 38 s each on one H100.", "RPBE stresses of the perfect crystal, for its lattice, in the DFT code (1 atoms): 5 s on 16 vCPUs (AMD EPYC).", "RPBE single point, with a search for lower electronic states, in the DFT code, 8 runs (159 to 161 atoms): 30 to 37 s each on one H100.", "r²SCAN single point, with a search for lower electronic states, in the DFT code, 2 runs (108 to 160 atoms): 371 to 796 s each on 16 vCPUs (AMD EPYC).", "PBEsol single point, with a search for lower electronic states, in the DFT code (160 atoms): 453 s on 16 vCPUs (AMD EPYC).", "RPBE single point, with a search for lower electronic states, in the DFT code (160 atoms): 482 s on 16 vCPUs (AMD EPYC).", "r²SCAN relaxations of forms, paths and saddles in the DFT code, 4 runs (107 to 108 atoms): 243 to 534 s each on 8 vCPUs (AMD EPYC 9755).", "PBEsol single point, with a search for lower electronic states, in the DFT code, 4 runs (107 to 108 atoms): 311 to 814 s each on 8 vCPUs (AMD EPYC, AMD EPYC 9755).", "RPBE single point, with a search for lower electronic states, in the DFT code, 4 runs (107 to 108 atoms): 339 to 668 s each on 8 vCPUs (AMD EPYC, AMD EPYC 9755)."]}